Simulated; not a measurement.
{"material": "amorphous Hf₅₀W₂₇Ba₂₃ oxide", "nominal_atomic_percent": {"Ba": 7.57, "Hf": 16.45, "O": 67.11, "W": 8.88}, "how_its_cells_were_made": "The learned potential PET-MAD-S 1.6 cooled 6 melts of about 101 atoms (starting temperature 4400 to 4500 K) at 98 to 99 K/ps, with its pressure corrected to DFT's, to 45% of their starting temperature, and then to 300 K in a few ps. VASP, in r²SCAN+rVV10 without spin, then relaxed each glass's atoms and volume at 0 K. Springs kept the hot anions from pairing. So fast a quench leaves more disorder than a real glass has, and the composition may really crystallise or unmix.", "cell": "Number 2 of 6. One cell's values scatter about the glass's.", "atoms_in_the_cell": {"Ba": 7, "Hf": 16, "O": 66, "W": 9}, "structure": {"method": "A learned potential's quench, last relaxed in r²SCAN+rVV10 by our DFT code.", "cubic_cell_side_angstrom": 11.396, "positions_angstrom": {"Ba": [[6.44, 0.05, 7.56], [3.54, 1.87, 5.01], [1.05, 4.25, 8.98], [5.85, 7.53, 6.84], [4.72, 6.84, 2.96], [4.7, 1.35, 0.24], [0.63, 0.46, 0.49]], "Hf": [[8.04, 9.95, 1.2], [10.33, 4.0, 0.36], [1.34, 6.87, 0.55], [9.01, 1.75, 9.78], [10.06, 11.29, 7.3], [8.58, 0.04, 4.46], [10.6, 8.54, 2.92], [7.1, 4.46, 1.08], [3.01, 8.11, 9.53], [9.61, 3.06, 6.69], [8.31, 1.66, 1.69], [4.94, 5.9, 10.65], [9.81, 8.1, 6.0], [8.72, 5.6, 8.45], [10.96, 2.32, 3.69], [8.9, 6.9, 11.36]], "O": [[9.73, 5.19, 10.2], [8.9, 1.91, 3.68], [5.49, 2.7, 7.25], [0.79, 11.15, 7.64], [10.23, 4.78, 7.57], [0.52, 7.29, 2.26], [10.77, 2.46, 10.5], [0.68, 3.92, 2.93], [11.0, 3.25, 5.37], [7.13, 5.76, 10.79], [3.75, 0.13, 7.42], [0.77, 4.82, 0.36], [10.3, 2.42, 1.72], [2.74, 5.83, 1.7], [5.44, 5.35, 5.31], [8.04, 4.11, 5.79], [2.76, 7.03, 4.84], [1.17, 1.16, 3.29], [2.08, 2.33, 7.35], [4.97, 7.37, 9.21], [5.03, 7.76, 0.22], [4.92, 3.9, 9.82], [2.04, 8.57, 11.2], [9.36, 8.37, 1.35], [8.46, 6.98, 6.93], [8.39, 3.06, 0.04], [6.68, 1.84, 9.59], [6.54, 9.08, 2.42], [8.94, 10.01, 5.93], [9.43, 7.59, 4.17], [8.82, 11.38, 8.82], [8.26, 3.34, 8.53], [10.43, 1.82, 8.05], [10.95, 7.3, 11.02], [2.9, 6.2, 10.34], [2.37, 0.97, 9.87], [0.22, 7.14, 6.27], [6.55, 2.59, 1.61], [7.28, 0.07, 2.57], [9.2, 7.53, 9.34], [4.9, 9.08, 4.48], [11.37, 9.34, 4.84], [5.94, 2.63, 4.47], [2.44, 5.52, 7.15], [3.03, 8.28, 7.38], [6.56, 11.1, 4.95], [3.41, 3.78, 3.27], [2.38, 10.83, 5.0], [7.05, 4.96, 3.1], [2.5, 2.74, 0.88], [10.97, 9.95, 10.31], [6.65, 5.16, 8.16], [8.68, 1.16, 6.26], [8.81, 0.32, 0.26], [10.44, 9.19, 7.78], [4.16, 9.8, 9.94], [0.87, 10.04, 2.52], [5.21, 5.04, 1.02], [1.02, 7.7, 8.84], [9.0, 5.35, 1.32], [4.45, 11.33, 2.78], [7.52, 8.45, 11.21], [10.8, 0.46, 4.94], [6.22, 10.55, 0.04], [9.49, 10.41, 2.87], [6.61, 9.26, 8.83]], "W": [[0.86, 10.82, 4.15], [5.7, 10.31, 3.51], [6.24, 3.4, 8.66], [2.03, 7.06, 6.42], [2.22, 4.09, 2.02], [6.63, 4.21, 4.69], [2.24, 0.73, 8.1], [5.8, 9.07, 10.43], [10.86, 8.45, 9.43]]}}, "density": {"method": "The volume that VASP's r²SCAN+rVV10 gave after the learned potential's quench.", "known_error": "It was 4% from the measured density (root mean square) in 45 oxide glasses and dense films.", "g_per_cm3": 7.32}, "thermal_conductivity": {"method": "Calculated by the harmonic theory of Allen and Feldman, in r²SCAN+rVV10 without spin, by our plane-wave PAW DFT code. That relaxed the cell's atoms again at its volume, to 0.003 eV/Å, and found its force constants by perturbation theory, at 500 eV and Γ. They were interpolated to 4×4×4 wavevectors, with the long-ranged forces of the Born charges. A mode's diffusivity sums its couplings to the others by the heat flux, and we gave that sum's delta function a Gaussian's standard deviation of 1.1 meV, which is four spacings of the lower half of the modes. The modes have Bose–Einstein statistics, and the structure is frozen at every temperature. Anharmonicity, the long free paths of sound waves, any electrons' heat and a film's interfaces are left out.", "known_error": "It usually reads low, and it failed its check on films. For about 55 bulk oxide glasses at room temperature, it gave a median 0.8 of the measured value, and 0.65 to 1.1 for eight in ten. About a quarter of those were measured as diffusivities, which we multiplied by our own heat capacities. For 19 oxide and nitride films the median was 0.8 too, but that range was 0.5 to 1.6, and it predicted the changes between one laboratory's films no better than assuming none. In–Zn and In–Ga–Zn oxides read 0.45 to 0.75, and no oxide of Hf or Zr could be checked. Other temperatures are nearly unchecked, and the cold values can be much lower still, as Si₃N₄'s was at 100 K.", "at_300_k_w_per_m_k": 0.482, "along_x_y_and_z_at_300_k_w_per_m_k": [0.447, 0.48, 0.518], "by_temperature_w_per_m_k": {"100 K": 0.285, "150 K": 0.358, "200 K": 0.412, "250 K": 0.452, "300 K": 0.482, "400 K": 0.52, "500 K": 0.543, "600 K": 0.556}}, "dielectric_response": {"method": "Perturbation theory in r²SCAN+rVV10 by our DFT code, on a shifted 2×2×2 mesh, with the ions' part from the harmonic modes at Γ. One soft mode can dominate that part in a cell.", "known_error": "These weren't themselves checked against measurements. In 356 oxide cells both constants were a median 2% above those of a method in VASP, whose static constant erred by about 25% against measured oxides. That one was 1.6 to 1.8 times too high for five of nine films with much La or Zr, and only 0.4 to 0.6 of the four highest measured constants, those of Nb₂O₅, SrTa₂O₆, LaLuO₃ and a bismuth borate.", "electronic_dielectric_constant": 3.65, "static_dielectric_constant": 13.1, "mean_born_charges_e": {"Ba": 2.96, "Hf": 4.67, "O": -2.09, "W": 4.7}}, "run_times": ["r²SCAN+rVV10 relaxation, perturbation theory with a field and Allen–Feldman sums in our DFT code (98 atoms): 914 s on 16 vCPUs (AMD EPYC)."]}